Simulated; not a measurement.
{"formula": "TiFe", "space_group": "Pm-3m", "property": "the elastic constants, and the bulk, shear and Young's moduli, in a hybrid", "method": {"name": "small strains in a hybrid, starting from the crystal as relaxed in r²SCAN0", "program": "dft", "run_in": "r²SCAN0", "as_run": ["There are no reliable elastic constants in r²SCAN0. By its stresses some strain costs next to nothing, or lowers the energy. That shows little in a magnet with next to no gap, since in our tests of HSE06 this calculation made 3 of 14 such crystals seem unstable, bcc Fe and fcc Ni among them."], "in_general": "The crystal is strained slightly along each independent direction, in the hybrid that relaxed it and its own magnetic order. Each cell's atoms are relaxed on a coarse k-mesh, and r²SCAN's change of stress on a fine one corrects for that, except in a magnetic or correlated insulator, or where a strain nearly closes r²SCAN's gap. The moduli are Hill's means at 0 K. The DFT code relaxes the crystal and each strained cell's atoms, and gives the stresses. Our own scripts combine them and fit the constants."}, "caution": "Some of these results are doubtful; see the notes after them.", "structure": {"cell": {"a": 3.1}, "sites": [["Ti", "1a", 0, 0, 0], ["Fe", "1b", 0.5, 0.5, 0.5]], "relaxed_in": "r²SCAN0", "starting_structure": "a measured one from the Crystallography Open Database"}, "values": {"bulk_modulus_in_GPa": null, "shear_modulus_in_GPa": null, "Young's_modulus_in_GPa": null}, "notes_on_the_results": {"notes": ["There are no reliable elastic constants in r²SCAN0. By its stresses some strain costs next to nothing, or lowers the energy. That shows little in a magnet with next to no gap, since in our tests of HSE06 this calculation made 3 of 14 such crystals seem unstable, bcc Fe and fcc Ni among them.", "A linear fit to the stresses all the same gives, in GPa, C₁₁ = 122, C₁₂ = 97.2, C₄₄ = −68.7 (atoms relaxed under strains of about 2%). By those the crystal would be mechanically unstable. These numbers may be far off, and don't count as results."]}, "run_times": {"this_calculation": ["r²SCAN relaxation in a fixed cell for the elastic constants, 3 runs (2 atoms, 26×26×26 k-mesh, spin-polarised, 1 step): 9 to 70 s each on 16 vCPUs (AMD EPYC), summing to 1.8 min.", "r²SCAN0 relaxation in a fixed cell for the elastic constants, 3 runs (2 atoms, 1,458 k-points, spin-polarised, 1 step): 79 s to 3.7 min each on 16 vCPUs (AMD EPYC), summing to 8.1 min.", "r²SCAN single point for the elastic constants, 6 runs (2 atoms, spin-polarised): from 5 s (1,458 k-points) to 28 s (26×26×26 k-mesh) on 4 vCPUs (Intel Xeon), summing to 96 s.", "r²SCAN single point for the elastic constants, 2 runs (2 atoms, 26×26×26 k-mesh, spin-polarised): 21 to 27 s each on 16 vCPUs (AMD EPYC).", "r²SCAN0 single point for the elastic constants, 2 runs (2 atoms, 2,000 k-points, spin-polarised): 3.7 to 5.3 min each on 16 vCPUs.", "Together these used 5.4 vCPU-hours."]}}